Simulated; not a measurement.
{"series": "Loss of OH from In(OH)ₙF₃₋ₙ as a radical, in the gas", "what_changes": "the number of OH ligands, n", "about": "These values are gathered from the members' own records, and the series may have further members that aren't given here. A pair of members is compared in the methods that have both. The methods disagree on it if two put it in opposite orders, each by more than any stated margin, and it's otherwise too close to tell if one is within that margin. Signs are counted likewise. A percentage is null where the mean size is within the margin. Agreement between methods doesn't show that they're right.", "quantities": [{"quantity": "the reaction's enthalpy at 298 K, in kJ/mol", "methods_and_checks": ["Single points, in Gaussian bases, on PBE0-D3(BJ) structures, with shared vibrational and spin–orbit terms. CCSD(T) is in a triple-zeta basis, with MP2's correction to quadruple zeta. A member may never have been made. The check that follows covers only the members that are marked as within it. On 36 measured main-group bond enthalpies (nearly all to H, halogens or alkyls, and none of them to Ga or In), ωB97M-V is off by a mean of 10 kJ/mol (3.1%), and passes the marks that were set beforehand."], "members": [{"member": "InF2(OH)", "ωB97M-V": 334.4, "PBE0-D3(BJ)": 319.4, "r²SCAN-D4": 319.2, "ωB97M(2)": 338.6, "CCSD(T)": 338.2}, {"member": "InF(OH)2", "ωB97M-V": 341.6, "PBE0-D3(BJ)": 325.9, "r²SCAN-D4": 324.6, "ωB97M(2)": 346.2, "CCSD(T)": 345.0}, {"member": "In(OH)3", "ωB97M-V": 345.8, "PBE0-D3(BJ)": 329.1, "r²SCAN-D4": 326.3, "ωB97M(2)": 350.6, "CCSD(T)": 349.4}], "agreement": {"margin": 4.0, "all methods": {"on_each_member's_sign": {"agree": 3, "disagree": 0}, "on_each_pair's_order": {"agree": 2, "disagree": 0, "too_close_to_tell": 1}}, "PBE0-D3(BJ) against ωB97M-V": {"on_each_member's_sign": {"agree": 3, "disagree": 0}, "on_each_pair's_order": {"agree": 2, "disagree": 0, "too_close_to_tell": 1}, "mean_difference": -15.8, "mean_absolute_difference_as_percent_of_the_mean_size": 4.6, "mean_absolute_difference_in_changes_between_members_as_percent_of_their_mean_size": 14.9}, "r²SCAN-D4 against ωB97M-V": {"on_each_member's_sign": {"agree": 3, "disagree": 0}, "on_each_pair's_order": {"agree": 2, "disagree": 0, "too_close_to_tell": 1}, "mean_difference": -17.2, "mean_absolute_difference_as_percent_of_the_mean_size": 5.1, "mean_absolute_difference_in_changes_between_members_as_percent_of_their_mean_size": 37.7}, "ωB97M(2) against ωB97M-V": {"on_each_member's_sign": {"agree": 3, "disagree": 0}, "on_each_pair's_order": {"agree": 3, "disagree": 0}, "mean_difference": 4.53, "mean_absolute_difference_as_percent_of_the_mean_size": 1.3, "mean_absolute_difference_in_changes_between_members_as_percent_of_their_mean_size": 5.3}, "CCSD(T) against ωB97M-V": {"on_each_member's_sign": {"agree": 3, "disagree": 0}, "on_each_pair's_order": {"agree": 3, "disagree": 0}, "mean_difference": 3.6, "mean_absolute_difference_as_percent_of_the_mean_size": 1.1, "mean_absolute_difference_in_changes_between_members_as_percent_of_their_mean_size": 3.5}}}, {"quantity": "the length of the bond that breaks, in Å", "methods_and_checks": ["Relaxed in PBE0-D3(BJ), in the DFT code. On 33 measured gas-phase bond lengths, PBE0-D3(BJ) is off by a mean of 0.009 Å (0.5%), and passes the marks that were set beforehand."], "members": [{"member": "InF2(OH)", "PBE0-D3(BJ)": 1.956}, {"member": "InF(OH)2", "PBE0-D3(BJ)": 1.958}, {"member": "In(OH)3", "PBE0-D3(BJ)": 1.974}]}]}